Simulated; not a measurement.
{"material": "amorphous SiO₂/largely crystalline HfO₂ with an oxide layer of 50% Ta and 50% Tl", "family": "dipole layers between amorphous silica and largely crystalline hafnia", "design": {"dopant": "Tl", "codopant": "Ta", "share": 50}, "added_cations_1e14_per_cm2": {"Ta": 3.63, "Tl": 3.63}, "method": "Learned potentials made this structure. NEP89 quenched the two films, and PET-MAD relaxed them, and then, with every mass set to 25 u, melted the middle of the stack at 5000 K, held it at 3200 K for 4.5 ps, cooled it to 1400 K in 9 ps and then to 100 K, and relaxed it. r²SCAN at 500 eV (PAW, Γ point, dipole correction) then relaxed it for up to 12 steps, towards 0.12 eV/Å. Atoms tagged 0 stayed where the potentials put them, and those tagged 2 moved as one body. The undoped stacks' and crystalline oxides' values were calculated beforehand in the DFT code, with the same PAW files. A threshold shift is the vacuum step of a blank, which is the same stack with a layer of HfO₂, less this stack's.", "check_against_measurements": "This method missed its check: for six elements, differences between mean shifts were 0.32 V off, where 0.25 was allowed and predicting no change gives 0.44. That supports a large change's direction, and not its size. The other quantities are unchecked. No measured shift was compared for Tl.", "limits": "There is no silicon channel, gate metal or fixed charge, and the layer was put at the interface by hand. The potentials have no explicit long-range electrostatics. PET-MAD's energies favour large dipoles more than r²SCAN's do, so it probably exaggerates differences between layers. The slab's free faces can set its gap. The melt's height is fixed by an assumed volume for each oxide, which the added thickness mostly repeats.", "note": "This is one small glass. Its step scatters from glass to glass by 0.6 to 1.2 V, depending on the layer, so only the mean of many is a prediction. A state's shares are as the DFT code divides it among the atoms, and another division would give other shares.", "zero_of_the_shifts": "The blank only adds HfO₂ to HfO₂, which should shift nothing, yet its vacuum step lies 0.26 ± 0.05 V from that of the stack with no layer, for an unknown cause. So the zero of these shifts is unsure by about that much, and those from the blank were mostly more negative than the measured ones.", "threshold_shift_of_all_cells_V": {"mean": -0.627, "standard_error": 0.073, "cells": 128, "mean_from_the_stack_with_no_layer": -0.362}, "r2SCAN": {"vacuum_step_hafnia_less_silica_eV": -0.786, "slab_gap_eV": 4.0, "highest_filled_state_shares": {"O": 0.68, "Si": 0.02, "Hf": 0.01, "Tl": 0.28, "Ta": 0.01}, "lowest_empty_state_shares": {"O": 0.35, "Si": 0.0, "Hf": 0.16, "Tl": 0.03, "Ta": 0.46}, "threshold_shift_V": -0.891, "largest_force_left_eV_per_angstrom": 0.085, "dopants": {"Ta": {"effective_coordination_number": 4.99, "oxygen_bond_angstrom": 1.939, "share_of_its_oxygens_on_Si": 0.05, "share_of_its_oxygens_on_Hf": 0.8}, "Tl": {"effective_coordination_number": 4.14, "oxygen_bond_angstrom": 2.733, "share_of_its_oxygens_on_Si": 0.19, "share_of_its_oxygens_on_Hf": 0.62}}, "Si_O_Si_bridges": 47, "oxygens_on_one_Si": 2, "O_O_bonds": 0}, "structure_from_the_learned_potentials": {"cell_angstrom": [10.5, 10.5, 29.0], "elements": "O O O O Si O O Si Si Si O O Si O O O O Si Si O O O O O Si Si O Si O O O O O Si Si Si O Si Si Si Si O O O O O O Si O O O O O O O O O O Si Si Si O O Si O O Si O O O Si O O O Hf O O Hf O O O Hf O O Hf O Hf Hf O O O O Hf Hf Hf O O O Hf Hf O O O O O O O Hf Hf Hf Hf O O Hf Hf O O O O Hf O O Hf Hf O Hf O Hf O O O Hf O O O O O O Hf O O O O O O O Tl O O Ta O Tl O O O O O O Ta Ta Tl Ta Tl O", "tags": "01001011111001110110111010011010100000000111001001101010000100000110111021211212122221222112111221122222221111111222111112112112121212122222121111111111111111111111", "positions_angstrom": [[6.782, 2.084, 7.278], [9.438, 8.437, 10.349], [2.41, 1.189, 8.076], [6.141, 0.869, 5.039], [1.197, 6.327, 11.815], [6.708, 7.78, 6.307], [5.314, 7.431, 12.041], [0.03, 2.087, 10.68], [10.189, 5.082, 9.549], [6.536, 8.415, 11.569], [2.648, 3.11, 12.37], [4.824, 8.987, 5.16], [7.979, 6.825, 6.725], [4.99, 2.094, 11.77], [4.598, 6.112, 9.8], [0.881, 5.889, 10.293], [10.348, 5.186, 7.96], [2.43, 0.43, 9.506], [8.42, 7.402, 9.629], [9.706, 1.882, 7.681], [1.438, 1.318, 10.417], [7.346, 5.812, 14.051], [8.801, 5.845, 9.994], [5.014, 4.557, 7.476], [5.231, 0.733, 10.885], [10.426, 5.354, 6.345], [1.465, 5.712, 5.893], [1.174, 3.465, 13.02], [2.058, 9.388, 9.158], [2.702, 5.34, 8.171], [10.282, 3.527, 9.973], [10.083, 3.88, 5.788], [0.1, 2.474, 12.269], [9.359, 0.531, 8.515], [7.016, 2.098, 5.666], [4.957, 0.007, 5.767], [5.346, 5.989, 5.217], [6.513, 0.741, 8.135], [1.21, 9.049, 7.799], [5.143, 7.518, 5.827], [9.977, 2.309, 6.134], [6.928, 7.875, 10.085], [9.943, 10.0, 12.607], [0.949, 5.043, 12.779], [9.336, 6.486, 5.85], [7.905, 10.429, 8.154], [3.789, 0.28, 10.344], [2.366, 6.455, 7.044], [0.948, 1.643, 5.8], [5.957, 9.964, 11.628], [6.126, 1.166, 9.625], [7.331, 5.355, 6.914], [0.199, 7.48, 12.345], [8.602, 1.874, 5.326], [3.891, 3.638, 9.867], [1.222, 7.476, 7.589], [6.362, 3.542, 5.265], [3.753, 7.246, 6.69], [2.174, 0.802, 6.48], [4.325, 6.297, 11.412], [5.979, 4.816, 6.195], [10.334, 9.829, 8.074], [5.356, 10.391, 7.364], [4.13, 4.898, 8.792], [1.809, 9.721, 6.451], [2.794, 6.738, 11.814], [4.019, 3.4, 11.512], [3.577, 0.885, 5.659], [9.427, 1.052, 10.065], [4.604, 4.82, 12.073], [9.548, 8.62, 11.982], [8.545, 7.534, 8.045], [7.719, 5.589, 22.135], [6.003, 6.984, 20.275], [2.467, 6.708, 22.432], [2.35, 9.378, 19.47], [9.511, 4.177, 20.001], [9.469, 1.457, 22.433], [0.028, 7.996, 15.175], [7.717, 8.115, 21.943], [5.864, 4.211, 20.048], [4.217, 4.124, 23.532], [4.209, 2.868, 21.948], [5.968, 8.081, 23.894], [2.467, 1.459, 22.433], [2.29, 9.417, 16.42], [5.969, 6.707, 22.426], [4.216, 9.374, 23.529], [2.47, 5.274, 23.961], [9.76, 1.537, 16.607], [0.34, 3.853, 17.81], [0.714, 8.115, 21.945], [7.746, 8.323, 19.834], [2.68, 0.329, 17.837], [4.09, 3.128, 19.898], [5.97, 5.273, 23.955], [0.715, 2.865, 21.95], [5.991, 9.505, 20.09], [4.616, 2.615, 16.62], [5.968, 1.457, 22.431], [9.468, 2.83, 23.903], [2.465, 8.081, 23.901], [5.967, 0.021, 23.958], [2.468, 0.023, 23.959], [4.217, 0.342, 22.139], [7.717, 2.865, 21.947], [7.613, 4.334, 18.261], [9.372, 5.493, 18.497], [7.696, 3.072, 19.861], [0.749, 2.833, 19.762], [4.197, 8.416, 19.787], [7.63, 9.715, 18.22], [5.788, 3.522, 15.266], [0.717, 9.37, 23.53], [7.718, 9.369, 23.528], [9.468, 0.02, 23.96], [2.466, 6.948, 20.214], [6.003, 1.647, 20.264], [0.661, 6.722, 18.306], [9.449, 0.413, 18.49], [9.471, 9.512, 20.083], [7.718, 0.34, 22.141], [2.639, 5.796, 18.414], [6.045, 5.7, 18.594], [9.467, 8.078, 23.898], [0.607, 8.271, 19.814], [0.033, 9.118, 17.875], [7.719, 4.123, 23.528], [6.212, 5.905, 16.559], [9.467, 5.272, 23.957], [2.493, 1.825, 20.399], [0.718, 4.122, 23.534], [4.251, 4.3, 17.94], [5.967, 2.832, 23.899], [2.32, 6.497, 16.502], [0.718, 0.338, 22.14], [0.72, 5.587, 22.141], [2.466, 2.832, 23.905], [9.47, 6.706, 22.428], [4.209, 8.117, 21.945], [9.503, 1.674, 20.228], [4.217, 5.591, 22.14], [4.501, 9.747, 18.176], [9.489, 6.925, 20.274], [7.925, 8.308, 12.442], [7.8, 6.882, 18.409], [8.03, 8.113, 15.224], [4.26, 1.703, 18.506], [8.524, 3.205, 14.976], [1.071, 8.005, 16.611], [2.336, 4.234, 19.692], [1.483, 10.355, 13.665], [5.886, 1.073, 16.758], [7.733, 1.633, 18.466], [9.17, 5.109, 16.379], [4.298, 6.931, 18.392], [0.922, 3.216, 14.624], [0.919, 1.169, 18.526], [10.106, 3.257, 16.042], [6.088, 0.417, 18.629], [7.405, 1.052, 14.571], [7.291, 4.758, 15.455], [4.479, 7.2, 15.236], [2.963, 1.663, 16.292]]}, "structure_after_r2SCAN": {"cell_angstrom": [10.5, 10.5, 29.0], "elements": "O O O O Si O O Si Si Si O O Si O O O O Si Si O O O O O Si Si O Si O O O O O Si Si Si O Si Si Si Si O O O O O O Si O O O O O O O O O O Si Si Si O O Si O O Si O O O Si O O O Hf O O Hf O O O Hf O O Hf O Hf Hf O O O O Hf Hf Hf O O O Hf Hf O O O O O O O Hf Hf Hf Hf O O Hf Hf O O O O Hf O O Hf Hf O Hf O Hf O O O Hf O O O O O O Hf O O O O O O O Tl O O Ta O Tl O O O O O O Ta Ta Tl Ta Tl O", "tags": "01001011111001110110111010011010100000000111001001101010000100000110111021211212122221222112111221122222221111111222111112112112121212122222121111111111111111111111", "positions_angstrom": [[6.782, 2.084, 7.278], [9.444, 8.395, 10.37], [2.41, 1.189, 8.076], [6.141, 0.869, 5.039], [1.199, 6.198, 11.867], [6.708, 7.78, 6.307], [5.306, 7.389, 12.052], [0.021, 2.054, 10.66], [10.177, 5.041, 9.549], [6.526, 8.36, 11.567], [2.712, 3.015, 12.072], [4.824, 8.987, 5.16], [7.979, 6.825, 6.725], [5.105, 2.076, 11.756], [4.558, 6.116, 9.806], [0.883, 5.781, 10.334], [10.348, 5.186, 7.96], [2.445, 0.413, 9.497], [8.423, 7.372, 9.628], [9.706, 1.882, 7.681], [1.395, 1.252, 10.367], [8.359, 5.354, 13.835], [8.793, 5.815, 9.977], [5.014, 4.557, 7.476], [5.258, 0.7, 10.888], [10.426, 5.354, 6.345], [1.465, 5.712, 5.893], [1.358, 3.32, 12.903], [2.093, 9.371, 9.137], [2.702, 5.34, 8.171], [10.24, 3.479, 9.944], [10.083, 3.88, 5.788], [0.15, 2.421, 12.246], [9.359, 0.531, 8.515], [7.016, 2.098, 5.666], [4.957, 0.007, 5.767], [5.346, 5.989, 5.217], [6.513, 0.741, 8.135], [1.21, 9.049, 7.799], [5.143, 7.518, 5.827], [9.977, 2.309, 6.134], [6.928, 7.834, 10.081], [10.0, 9.802, 12.732], [1.054, 4.901, 12.83], [9.336, 6.486, 5.85], [7.905, 10.429, 8.154], [3.794, 0.303, 10.356], [2.366, 6.455, 7.044], [0.948, 1.643, 5.8], [5.958, 9.912, 11.61], [6.14, 1.136, 9.625], [7.331, 5.355, 6.914], [0.114, 7.29, 12.366], [8.602, 1.874, 5.326], [4.015, 3.59, 9.787], [1.222, 7.476, 7.589], [6.362, 3.542, 5.265], [3.753, 7.246, 6.69], [2.174, 0.802, 6.48], [4.307, 6.263, 11.426], [5.979, 4.816, 6.195], [10.334, 9.829, 8.074], [5.356, 10.391, 7.364], [4.13, 4.898, 8.792], [1.809, 9.721, 6.451], [2.775, 6.68, 11.834], [4.145, 3.362, 11.418], [3.577, 0.885, 5.659], [9.394, 1.022, 10.079], [4.65, 4.781, 12.037], [9.53, 8.485, 12.01], [8.545, 7.534, 8.045], [8.773, 5.11, 21.96], [7.056, 6.518, 20.114], [3.521, 6.229, 22.256], [3.386, 8.907, 19.312], [10.544, 3.728, 19.878], [10.523, 0.977, 22.258], [1.219, 7.615, 14.925], [8.771, 7.636, 21.768], [6.897, 3.74, 19.901], [5.271, 3.645, 23.356], [5.263, 2.388, 21.773], [7.021, 7.601, 23.719], [3.521, 0.98, 22.258], [3.344, 9.024, 16.303], [7.023, 6.227, 22.251], [5.27, 8.894, 23.354], [3.524, 4.795, 23.786], [10.773, 0.941, 16.419], [1.223, 3.333, 17.672], [1.768, 7.635, 21.77], [8.786, 7.875, 19.666], [3.722, -0.07, 17.739], [5.113, 2.693, 19.735], [7.024, 4.793, 23.78], [1.769, 2.386, 21.775], [7.038, 9.046, 19.909], [5.614, 2.189, 16.453], [7.022, 0.978, 22.256], [10.522, 2.35, 23.728], [3.519, 7.602, 23.726], [7.021, -0.458, 23.783], [3.522, -0.456, 23.784], [5.271, -0.137, 21.964], [8.771, 2.385, 21.772], [8.655, 3.887, 18.137], [10.41, 5.033, 18.353], [8.744, 2.602, 19.704], [1.764, 2.367, 19.602], [5.249, 7.972, 19.63], [8.665, 9.256, 18.042], [6.637, 3.181, 15.064], [1.771, 8.891, 23.355], [8.772, 8.89, 23.353], [10.522, -0.46, 23.784], [3.531, 6.47, 20.033], [7.071, 1.163, 20.086], [1.722, 6.237, 18.101], [10.475, -0.054, 18.304], [10.522, 9.036, 19.908], [8.772, -0.139, 21.966], [3.715, 5.365, 18.236], [7.094, 5.239, 18.452], [10.521, 7.599, 23.722], [1.643, 7.793, 19.64], [1.048, 8.617, 17.692], [8.773, 3.644, 23.353], [7.237, 5.512, 16.419], [10.52, 4.793, 23.782], [3.544, 1.352, 20.204], [1.772, 3.642, 23.359], [5.306, 3.879, 17.798], [7.02, 2.353, 23.724], [3.459, 6.139, 16.342], [1.772, -0.141, 21.965], [1.774, 5.108, 21.966], [3.52, 2.352, 23.73], [10.524, 6.227, 22.253], [5.263, 7.638, 21.77], [10.522, 1.207, 20.058], [5.271, 5.112, 21.965], [5.534, 9.304, 18.012], [10.55, 6.45, 20.092], [7.904, 8.232, 12.446], [8.849, 6.44, 18.244], [9.166, 7.564, 15.224], [5.322, 1.273, 18.354], [9.267, 2.646, 15.014], [2.162, 7.587, 16.438], [3.34, 3.763, 19.46], [1.747, 9.972, 13.616], [6.885, 0.64, 16.578], [8.783, 1.196, 18.268], [10.095, 4.662, 16.209], [5.376, 6.518, 18.218], [1.549, 2.877, 14.453], [1.926, 0.698, 18.383], [10.898, 2.737, 15.964], [7.138, -0.016, 18.436], [8.045, 0.663, 14.049], [8.193, 4.341, 15.262], [5.641, 7.369, 15.537], [3.941, 1.267, 16.19]]}, "run_times": ["melt and quench of 2 cells with the learned potential PET-MAD, 64 runs (164 atoms): 2,117 to 5,622 s each on 4 vCPUs (AMD EPYC, Intel Xeon).", "r²SCAN relaxation, 128 runs (164 atoms): 115 to 777 s each on 16 vCPUs (AMD EPYC, Intel Xeon).", "HSE06 single point, 4 runs (164 atoms): 643 to 810 s each on 16 vCPUs (AMD EPYC)."]}